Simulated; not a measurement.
{"formula": "V5W4Mo", "space_group": "P4/mmm", "property": "relaxed structure and formation energy", "method": {"name": "r²SCAN", "program": "dft", "known_error": "On alloys and other crystals with few anions or none in our tests, it missed measured formation enthalpies by 0.05 eV per atom and volumes by 1.5% on average. Its competing phases and elements may have used any of our builds. Put on one zero, their energies agreed within 0.13 meV per atom in nine of ten, but about one magnetic run in fifty ended in another state."}, "notes": ["A learned potential took the relaxation's first steps, and DFT finished it. No distortion of lower symmetry was looked for, except any that an order of spins or orbitals brings, so the crystal may be unstable against one.", "The values with spin–orbit coupling rest on a further run, with no atom moved. All the others leave it out.", "The hull is built from a list of measured and predicted phases of these elements, in the same method. Most of those were relaxed by a learned potential and then loosely by DFT, which in a few left the potential's cell as it was.", "In our tests the cohesive energies of 22 transition metals missed by 0.4 eV per atom on average, and a compound carries its elements' errors in proportion.", "The states at the Fermi level are averaged over about 0.1 eV.", "A label such as V1 counts that element's sites, in the structure's order.", "The formation energy is relative to bcc V, bcc W and bcc Mo.", "Our list of phases has no other structure of this formula, so none was compared."], "structure": {"cell": {"a": 3.063, "c": 15.33}, "sites": [["V", "1a", 0, 0, 0], ["V", "2g", 0, 0, 0.2002], ["V", "2g", 0, 0, 0.4008], ["W", "2h", 0.5, 0.5, 0.1001], ["W", "2h", 0.5, 0.5, 0.3001], ["Mo", "1d", 0.5, 0.5, 0.5]], "relaxed_in": "r²SCAN", "before_relaxation": {"source": "a calculated one from the Alexandria database", "space_group": "P4/mmm", "cell": {"a": 3.081, "c": 15.426}, "sites": [["V", "1a", 0, 0, 0], ["V", "2g", 0, 0, 0.2003], ["V", "2g", 0, 0, 0.4007], ["W", "2h", 0.5, 0.5, 0.1002], ["W", "2h", 0.5, 0.5, 0.3002], ["Mo", "1d", 0.5, 0.5, 0.5]]}}, "values": {"formation_energy_eV_per_atom": -0.09, "energy_above_hull_meV_per_atom": 6, "cohesive_energy_eV_per_atom": 6.18, "band_gap_eV": 0.0, "states_at_fermi_level_per_eV_per_atom": 0.79, "unenhanced_sommerfeld_coefficient_mJ_per_K2_per_mol_of_atoms": 1.86, "density_g_per_cm3": 12.54, "volume_Å3_per_atom": 14.38, "magnetic_order": "none", "formation_energy_with_spin_orbit_eV_per_atom": -0.081, "band_gap_with_spin_orbit_eV": 0.0, "states_at_fermi_level_with_spin_orbit_per_eV_per_atom": 0.79, "dimensions_of_bonding": 3, "is_polar": false, "nearest_neighbours_Å": {"V–Mo": 2.65, "V–W": 2.65}, "neighbours": {"V1": "8 W at 2.65 Å and 6 V (4 at 3.06 and 2 at 3.07 Å)", "V2": "8 W at 2.65 Å and 6 V (4 at 3.06 and 2 at 3.07 Å)", "V3": "4 Mo at 2.65 Å, 4 W at 2.66 Å and 6 V (1 at 3.04, 4 at 3.06 and 1 at 3.07 Å)", "W1": "8 V at 2.65 Å and 6 W (4 at 3.06 and 2 at 3.07 Å)", "W2": "8 V (4 at 2.65 and 4 at 2.66 Å), 5 W (4 at 3.06 and 1 at 3.07 Å) and 1 Mo at 3.06 Å", "Mo": "8 V at 2.65 Å, 4 Mo at 3.06 Å and 2 W at 3.06 Å"}, "lowest_mixture_of_other_formulas": [{"formula": "V4W5", "space_group": "C2/m", "share_of_atoms": 0.72, "formation_energy_eV_per_atom": -0.09, "structure_is_from": "OQMD"}, {"formula": "V3Mo2", "space_group": "R-3m", "share_of_atoms": 0.244, "formation_energy_eV_per_atom": -0.121, "structure_is_by_analogy": true}, {"formula": "V14Mo", "space_group": "P-1", "share_of_atoms": 0.036, "formation_energy_eV_per_atom": -0.04, "structure_is_from": "our own calculations"}], "energy_above_that_mixture_meV_per_atom": 6}, "notes_on_the_results": {"notes": ["The relaxed crystal is itself among the listed phases, one from Alexandria.", "No lower state came from starting with parallel or opposed spins."]}, "run_times": {"relaxation_and_ground_state": ["The learned potential PET-OMat, first guess at the structure, which DFT may not use (10 atoms): 16 s on 4 vCPUs (Intel Xeon).", "r²SCAN single point, 10 runs (10 atoms): from 10 s (256 k-points, light settings) to 22 s (256 k-points, spin-polarised, light settings) on 4 vCPUs (AMD EPYC), summing to 2.8 min.", "r²SCAN single point, 2 runs (20 atoms, 128 k-points, spin-polarised, light settings): 13 to 16 s each on 16 vCPUs (AMD EPYC).", "r²SCAN relaxation, 2 runs (10 atoms, 4 steps): 8 s (288 k-points) and 12 s (676 k-points) on 16 vCPUs (AMD EPYC).", "r²SCAN single point with band energies (10 atoms, 324 k-points, bands at 162 k-points): 10 s on 16 vCPUs (AMD EPYC).", "r²SCAN single point with density of states (10 atoms, 162 k-points, 1,296-point k-mesh for the density of states): 21 s on 4 vCPUs (AMD EPYC).", "r²SCAN+SOC single point with density of states (10 atoms, 162 k-points, 1,296-point k-mesh for the density of states): 21 s on 16 vCPUs (AMD EPYC).", "Together these used 35 vCPU-minutes."]}}